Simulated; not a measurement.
{"formula": "Sn6Te5Se", "space_group": "C2/m", "property": "Mössbauer parameters", "of": {"nucleus": "119Sn"}, "method": {"name": "r²SCAN+rVV10", "program": "dft", "known_error": "In our tests its isomer shifts missed 27 measured ones by 0.12 mm/s on average, and its splittings were typically a quarter off, and too large for tin(II)."}, "notes": ["The parameters are for atoms at rest. Velocities are for the γ ray of 23.87 keV. The splitting has the sign of eQVzz, for the excited level's tabulated quadrupole moment Q of −132 mb (Stone, IAEA, INDC(NDS)-0833, 2021). A site's number counts its element's sites in the structure's order.", "The isomer shift is against CaSnO₃ or SnO₂, from the density at the nucleus by a straight line that is fitted to the measured shifts of 27 sites. How well it ranks similar crystals hasn't been tested.", "Spin–orbit coupling is left out, which can move the gradients at and beside Sn and Te. In our tests it moved some heavy elements' by next to nothing, and Bi's in Bi₂Se₃ by over half.", "The remaining notes are on the crystal's structure and ground state.", "The ground state's two gaps alone don't show whether spin–orbit coupling has inverted the bands."], "caution": "The crystal's structure or ground state is in some doubt; see the notes after the results.", "structure": {"cell": {"a": 7.679, "b": 13.32, "c": 7.684, "beta": 109.54}, "sites": [["Sn", "4i", 0.2588, 0, 0.7448], ["Sn", "8j", 0.2429, 0.3384, 0.7441], ["Te", "2a", 0, 0, 0], ["Te", "4g", 0, 0.3278, 0], ["Te", "4h", 0, 0.1654, 0.5], ["Se", "2d", 0, 0.5, 0.5]], "relaxed_in": "r²SCAN+rVV10", "starting_structure": "a calculated one from the Alexandria database"}, "values": {"sites": {"Sn1": {"isomer_shift_mm_per_s": 3.54, "quadrupole_splitting_mm_per_s": -0.33, "Vzz_1e21_V_per_m2": 3.98, "asymmetry": 0.06, "Vzz_axis": "along its bonds to Se and Te"}, "Sn2": {"isomer_shift_mm_per_s": 3.52, "quadrupole_splitting_mm_per_s": -0.29, "Vzz_1e21_V_per_m2": 3.44, "asymmetry": 0.11, "Vzz_axis": "along its bonds to Se and Te"}}, "mean_isomer_shift_mm_per_s": 3.52}, "ground_state": {"method": "r²SCAN+rVV10", "program": "dft", "energy_above_hull_meV_per_atom": 15, "magnetic_order": "none"}, "notes_on_the_results": {"notes": ["By Löwdin's projections, Sn1's valence shell holds 1.89 s and 1.92 p electrons, of which the p orbital along the axis of Vzz holds 0.61 electrons, and the two across it 0.66 each on average; Sn2's valence shell holds 1.88 s and 1.94 p electrons, of which the p orbital along the axis of Vzz holds 0.62 electrons, and the two across it 0.66 each on average. These counts move charge from anions to cations, so they compare only between sites with like neighbours, and to about 0.03 electron. In our tests an imbalance of under 0.2 electron followed the gradient poorly. In a few test crystals an s electron was worth about +3.6 mm/s of shift, and a p electron −0.4.", "The remaining notes are on the crystal's structure and ground state.", "The ground state's bands, in r²SCAN+rVV10, touch or overlap only slightly, and that functional can close a real gap."]}, "run_times": {"this_property": ["r²SCAN+rVV10 single point with electric field gradients, 2 runs (12 atoms): 20 s (294 k-points) and 33 s (525 k-points) on 16 vCPUs (AMD EPYC).", "r²SCAN+rVV10 single point (12 atoms, 294 k-points): 26 s on 16 vCPUs (AMD EPYC).", "Together these used 21 vCPU-minutes."]}}